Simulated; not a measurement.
{"material": "amorphous Si₀.₇Hf₀.₃O₂ on monolayer WSe₂", "family": "amorphous insulators on monolayer channels", "design": {"channel": "WSe2", "host": "Si", "guest": "Hf", "share": 0.3, "nitrogen": 0}, "what": "band alignment of amorphous Si₀.₇Hf₀.₃O₂ and monolayer WSe₂, as the mean of 16 stacks", "method": "A stack is periodic, with one perfect trigonal prismatic sheet of 12 formula units between the two faces of a film of the insulator. The film was melted and quenched alone by the learned potential PET-MAD, with every mass set to 25 u, and four hydrogens on each face, which extra anions balance (two H₂O in an oxide). Restraints kept it within 21 Å, the anions apart, and each hydrogen on an anion near its face. That potential, with D3's dispersion, laid the sheet on the film and set the stack's height. Then r²SCAN+rVV10 relaxed its atoms for up to about eight steps at Γ, and r²SCAN at one other k-point lined up the sheet and the film's middle by the potentials at their atoms. The insulator's edges are medians over 6 cells of the glass alone, which PET-MAD quenched and r²SCAN relaxed. They are from PBE0 with 1/ε∞ of exact exchange, in one snapshot of PET-MAD's zero-point and 300 K vibrations. The sheet is cut from the 2H crystal, as r²SCAN+rVV10 relaxes that. Its edges are the free sheet's in HSE06, each moved as spin–orbit coupling moves r²SCAN's. The code is our DFT code, but for the crystal, the spin–orbit shifts and the glass's ε∞, which are VASP's. The optical permittivity is from r²SCAN in VASP.", "check_against_measurements": {"summary": "This method failed its check, against 20 barriers for holes by photoemission on MoS₂ and WS₂ of one or more layers. A change of insulator was 1.31 eV off (root mean square), where 0.5 was allowed and predicting no change gives 1.28. The values were 1.0 eV off, and the worst, one each of TiO₂ and ZnO, 2.5 eV. Three changes of channel on silica were 0.95 eV off, against 0.57. Six conduction edges by internal photoemission were from 0.4 eV too low to 1.4 eV too high. These figures are from before hydrogen was tethered to the anions in the melt. The channel's gap, which the barrier for electrons subtracts, is unchecked, as are the density, the permittivity and the bonds.", "properties": {}}, "caveats": ["The barriers rest on the dipoles of the film's faces, which the potential and the assumed amount of hydrogen set, and the standard errors leave that out. The potential feels no long-range field, and nothing keeps a film unpolarised. So a stack's barriers are for the film's middle, between faces whose own can differ by 2 eV. An insulator that is grown on a sheet may meet it quite differently, and its screening of the sheet's gap isn't included.", "A stack has a gap if r²SCAN gives it over 0.3 eV at its one k-point. The others are averaged in, and the mean is unsound if they are the majority.", "By our own rule, a cell is partly crystallised if its cations' strongest Bragg peak is over half a perfect crystal's. Glassy ones have 0.15 to 0.4 of it, and some lie between.", "The hybrid's gaps of these glasses can miss those of real films by about 2 eV either way. Silica's is 9.9 eV against a measured 8.9 (Afanas'ev and Stesmans, 2000).", "The quick quench leaves defects in some films, such as molecules of water, or silicon with under four anions."], "against_photoemission": "This very pair wasn't compared. In the check's SiO₂ on multilayer WSe₂, the insulator's conduction edge over the channel's valence edge is 0.41 eV below one group's measured value. This design may miss by another amount.", "percent_of_stacks_with_a_gap": 100.0, "channel_gap_ev": 1.763, "values": {"electron_barrier_ev": 1.979, "hole_barrier_ev": 4.705, "insulator_gap_ev": 8.446, "density_g_cm3": 3.711, "optical_permittivity": 2.463}, "standard_errors_of_sampling": {"electron_barrier_ev": 0.151, "hole_barrier_ev": 0.148, "insulator_gap_ev": 0.144, "density_g_cm3": 0.089, "optical_permittivity": 0.04}, "standard_deviation_between_stacks_ev": 0.472, "with_the_glass_edges_from": {"r2scan": {"electron_barrier_ev": 0.983, "hole_barrier_ev": 2.645}, "hse06": {"electron_barrier_ev": 1.277, "hole_barrier_ev": 3.455}, "dielectric_dependent_pbe0_at_rest": {"electron_barrier_ev": 2.193, "hole_barrier_ev": 4.852}}, "partly_crystallised_but_counted_with_the_rest": {"stacks": "0 of 16", "cells_of_the_glass": "0 of 6"}, "estimate_for_four_sheets": {"how": "No such stack was calculated. Four free sheets' edges are placed by the potentials at their outermost sheet's atoms, in the monolayer's line-up. They are from a 6×6 k-mesh, which can widen the gap by about 0.1 eV.", "electron_barrier_ev": 2.095, "hole_barrier_ev": 4.762, "channel_gap_ev": 1.59}, "definitions": "The barrier for holes is the channel's valence edge less the insulator's, and that for electrons is the insulator's conduction edge less the channel's. By our own rule, the glass's valence edge passes over one filled level for every 20 anions, which in oxides usually puts it 0.2 to 0.7 eV under the highest, and with nitrogen can put it further. Its conduction edge passes over up to as many empty levels that are spread over fewer than ten atoms.", "run_times": ["r²SCAN and HSE06 on the channel in our DFT code, 2 runs (3 to 12 atoms): 24 to 45 s each on 16 vCPUs (AMD EPYC, Intel Xeon).", "melt, quench and vibrations of the glass with PET-MAD, 6 runs (111 atoms): 2,100 to 2,562 s each on 4 vCPUs (AMD EPYC).", "r²SCAN relaxation of the glass in our DFT code, 6 runs (111 atoms): 136 to 384 s each on 16 vCPUs (AMD EPYC, Intel Xeon).", "levels of the glass in our DFT code, once with HSE06 and twice with dielectric-dependent PBE0, 6 runs (111 atoms): 381 to 595 s each on 16 vCPUs (AMD EPYC, Intel Xeon).", "melt and quench of the film with PET-MAD, 16 runs (141 atoms): 845 to 2,476 s each on 4 vCPUs (AMD EPYC, Intel Xeon).", "relaxation of the sheet on the film with PET-MAD and D3, 16 runs (177 atoms): 141 to 790 s each on 4 vCPUs (AMD EPYC, Intel Xeon).", "r²SCAN+rVV10 relaxation of the stack in our DFT code, 16 runs (177 atoms): 93 to 211 s each on 16 vCPUs (AMD EPYC)."]}